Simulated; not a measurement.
{"formula": "C12H24CaCl2N6O7", "space_group": "C2", "property": "band gap", "method": {"name": "HSE06, without phonons or spin–orbit coupling, but for the values that name the coupling", "program": "dft"}, "notes": ["HSE06's band edges were sought on its k-mesh, at points where the ground state's bands lie at or near their edges, and where its own levels pointed to a narrower gap. So a place that symmetry doesn't fix is usually taken from those bands, and is only rough.", "Coordinates of k are in the reciprocal axes of the conventional cell."], "structure": {"cell": {"a": 20.561, "b": 5.013, "c": 10.651, "beta": 115.81}, "sites": [["Ca", "2a", 0, 0.0121, 0], ["C", "4c", 0.0766, 0.517, 0.9199], ["C", "4c", 0.1001, 0.3854, 0.8168], ["C", "4c", 0.1806, 0.3201, 0.8939], ["C", "4c", 0.2122, 0.1959, 0.8061], ["C", "4c", 0.2255, 0.9084, 0.6684], ["C", "4c", 0.2278, 0.7715, 0.21], ["O", "2b", 0, 0.9851, 0.5], ["O", "4c", 0.064, 0.763, 0.9063], ["O", "4c", 0.0743, 0.3689, 0.0126], ["O", "4c", 0.0872, 0.9511, 0.2351], ["N", "4c", 0.0858, 0.5665, 0.6979], ["N", "4c", 0.1836, 0.9678, 0.7298], ["N", "4c", 0.2205, 0.5866, 0.2977], ["H", "4c", 0.0324, 0.1024, 0.4816], ["H", "4c", 0.0339, 0.6364, 0.6564], ["H", "4c", 0.0692, 0.2021, 0.7764], ["H", "4c", 0.0779, 0.8033, 0.2846], ["H", "4c", 0.0941, 0.1069, 0.2951], ["H", "4c", 0.0928, 0.4735, 0.6183], ["H", "4c", 0.1208, 0.7352, 0.7238], ["H", "4c", 0.1793, 0.5769, 0.3261], ["H", "4c", 0.1856, 0.1873, 0.9791], ["H", "4c", 0.1898, 0.9322, 0.1671], ["H", "4c", 0.2101, 0.5024, 0.9412], ["H", "4c", 0.2182, 0.7405, 0.6002], ["Cl", "4c", 0.0919, 0.4408, 0.4113]], "relaxed_in": "r²SCAN+rVV10", "starting_structure": "a measured one from the Crystallography Open Database"}, "values": {"band_gap_eV": 5.8, "gap_type": "indirect", "valence_top_at": "zone-boundary point k = (0.5, 0.5, 0)", "conduction_bottom_at": "Γ", "least_direct_gap_eV": 5.85, "least_direct_gap_at": "near k = (0.1, 0.53, −0.01)", "band_gap_with_spin_orbit_eV": 5.8}, "ground_state": {"method": "r²SCAN+rVV10", "program": "dft", "energy_above_hull_meV_per_atom": 126, "band_gap_eV": 4.91, "magnetic_order": "none"}, "notes_on_the_results": {"notes": ["Spin–orbit coupling doesn't change the gap in r²SCAN on this structure, and so is taken not to change HSE06's."], "on_the_method": {"known_error": "In our tests on crystals other than halides to which it gave 4 to 6 eV, HSE06 missed 14 measured band gaps by 0.4 eV on average, nearly always too narrow, and 28 edges of absorption by as much, either way."}}, "run_times": {"this_property": ["HSE06 single point with band energies (52 atoms, 15 k-points, bands at 8 k-points): 2.0 min on 16 vCPUs (AMD EPYC).", "r²SCAN single point, 2 runs (52 atoms): 10 s (24 k-points) and 26 s (80 k-points) on 16 vCPUs (AMD EPYC).", "r²SCAN single point with band energies, 3 runs (52 atoms, 24 k-points): from 23 s (bands at 30 k-points) to 40 s (bands at 58 k-points) on 16 vCPUs (AMD EPYC), summing to 97 s.", "r²SCAN+SOC single point with band energies (52 atoms, 24 k-points, with a search for the band edges over many further k-points): 1.9 min on 16 vCPUs (AMD EPYC).", "Together these used 99 vCPU-minutes.", "Of these, the runs added for a study of the band edges with spin–orbit coupling (methods run: r²SCAN, r²SCAN+SOC) used 67 vCPU-minutes.", "A calculation may also rest on runs that weren't added for it."]}}